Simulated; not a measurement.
{"formula": "LaB3O6", "space_group": "C2/c", "property": "point defect", "of": {"defect": "F on O's site", "site": ["O", "8f", 0.2012, 0.4162, 0.4957]}, "method": {"name": "r²SCAN supercell at one k-point, searched from several starting structures in PBEsol, corrected for its size, and set against HSE06's band edges", "program": "VASP 6.6.1, with our DFT code for the band edges and the permittivity, and pydefect 0.10.1 for the correction", "known_error": "Twenty donors' levels were 0.15 eV from measured ones on average, but the seven deeper than 0.1 eV were 0.4 off and the worst 1.4; formation energies were 0.5 eV off for Schottky and Frenkel pairs, nearly all in halides, and a like calculation of neutral oxygen vacancies was 0.8 eV off."}, "notes": ["The remaining notes are on the crystal's structure and ground state.", "The gap in r²SCAN is typically 20 to 30% too narrow, by our tests."], "caution": "Some of these results are doubtful; see the notes after them.", "structure": {"cell": {"a": 9.943, "b": 8.177, "c": 6.515, "beta": 127.09}, "sites": [["La", "4e", 0, 0.1994, 0.25], ["B", "4e", 0, 0.7784, 0.25], ["B", "8f", 0.2264, 0.4304, 0.08], ["O", "8f", 0.1029, 0.3123, 0.9893], ["O", "8f", 0.1062, 0.1142, 0.7163], ["O", "8f", 0.2012, 0.4162, 0.4957]], "relaxed_in": "r²SCAN", "starting_structure": "a measured one from the Crystallography Open Database"}, "values": {"host_band_gap_eV": 7.39, "stable_charges": [1, -1], "transition_levels": [{"charges": "+1/-1", "above_valence_band_eV": 5.01, "below_conduction_band_eV": 2.38}], "formation_energy_with_fermi_level_at_valence_band_top_eV": {"+1": -3.01, "0": 2.47, "-1": 7.01}, "formation_energy_with_fermi_level_in_mid_gap_eV": 0.69, "growth_for_these_energies": {"favours_the_defect": "most", "chemical_potentials_from_elements_at_0_K_eV": {"F": -4.76, "O": -4.27}, "in_equilibrium_with": ["the phases into which the crystal would decompose, in its place", "solid LaBO₃ from the Materials Project", "solid La₄B₁₄O₂₇ from the Materials Project", "solid B₆O from the Materials Project", "solid LaF₃ from the Materials Project"]}, "capture_of_a_carrier": {"charge_before": -1, "captures": "hole", "zero_phonon_line_eV": 4.54, "relaxation_energy_eV": 2.64, "mean_phonon_energy_meV": 84, "huang_rhys_factor": null, "classical_barrier_to_nonradiative_capture_eV": 0.34, "emission_peak_if_radiative_eV": 1.9, "emission_width_at_300_K_eV": 1.15}}, "ground_state": {"method": "r²SCAN", "program": "our DFT code", "energy_above_hull_meV_per_atom": 7, "magnetic_order": "none"}, "notes_on_the_results": {"notes": ["Charges from +1 to −1 were calculated, in a supercell of 80 atoms whose images lie 9.9 Å apart. There, at one mean-value k-point, away from Γ, VASP relaxed 13 defect structures with PBEsol, and then, with r²SCAN, the best at each charge that the defect held. A relaxation stops, often at its first step in the second functional, once it is predicted to gain under 4 meV more in the first or 8 meV in the second, and that gain is counted. One that runs out of steps may have up to 50 meV left. The size correction (after Kumagai and Oba) uses a static permittivity of 8.1 to 9.5 by axis. Of three sites it is on the one that is lowest at a charge of +1, by 0.81 and 1.17 eV in PBEsol. Its other charges were started only there, and on another site its levels may differ.", "Aligned by the mean electrostatic potential, HSE06's valence-band top lies 0.85 eV below r²SCAN's, and its conduction-band bottom 1.03 eV above r²SCAN's, whose gap is 5.52 eV with the supercell's settings. Unless it is said below, a deep level stays put while those edges move, so its depth changes by that edge's shift.", "The level (+1/−1) takes more than one electron at once (negative U), and there the charge 0 lies 0.47 eV higher.", "At a charge of +1, it has 1 B at 1.51 Å, where O had 1 B at 1.33 Å, and lies 0.3 Å off the site, and one O atom has moved 0.8 Å towards the defect's site. At a charge of −1, it has 2 La at 2.27 to 2.36 Å and 3 O at 2.65 to 2.74 Å, where O had 1 B at 1.33 Å, 2 O at 2.34 to 2.42 Å and 2 La at 2.42 to 2.55 Å (of which 1 B is now 3.01 Å away), and lies 0.3 Å off the site, and one B atom has moved 1.5 Å away from the defect's site.", "These energies put the crystal 7 meV per atom above its competing phases of other formulas, which is within the functional's error, so it is taken as level with them, which narrows the chemical potentials' range or fixes them.", "At a charge of −1 the defect can capture a hole from the valence-band top, which frees 4.54 eV. The atoms then move, by 7.9 amu^½ Å in mass-weighted distance, and give 2.64 eV to phonons, so the emission peaks at 1.90 eV. Of that relaxation, 0.34 eV is the correction for the cell's size, mostly for the ions' polarisation beyond it. The motion and its forces are only those within the cell. By the forces that set off that motion, the phonons' mean energy is 84 meV, and so the Huang–Rhys factor is 32. That makes the band 1.11 eV wide at half its height in the cold, and 1.15 eV at 300 K. The two states' parabolas cross 0.34 eV up, which is the classical barrier to capture without light. Any error in HSE06's gap passes into these energies. This capture is at the level (0/−1), 4.54 eV above the valence-band top and 2.85 eV below the conduction-band bottom. That isn't among the levels above, since the state at a charge of 0 misses being stable by 0.47 eV where it comes nearest. In that state, with one unpaired electron and 50% of the atoms' spin on one B, it has 1 B at 1.53 Å, where O had 1 B at 1.33 Å, and one O atom has moved 0.9 Å towards the defect's site. Stiff modes rule the phonons' mean energy, and far softer ones the atoms' motion, so that Huang–Rhys factor can't be trusted. The hole is taken from its band's edge, though by this method it first traps itself in this crystal, by 0.64 eV, which would lower the zero-phonon line by as much. In our tests in GaN, this method's emission peaks were 0.15 to 0.9 eV too low.", "Much of the conduction-band bottom lies on La, whose 4f levels r²SCAN misplaces, so the defect's levels are less sure than usual.", "F₂ and O₂ are taken as no richer than at 1000 K and 1 bar, and all else is at 0 K. With the Fermi level less than 3.01 eV above the valence-band top, or less than 0.38 eV below the conduction-band bottom, its energy is below zero, so it would form until it had pushed the Fermi level back. The supercell's shape and volume were held, and the strain around this F reaches its images, so the formation energies may be too high or too low.", "Only the nearest neighbours are listed, so longer bonds may be left out. HSE06 often makes so wide a gap too narrow, by a few tenths of an eV or, in the widest, by over 2 eV, so levels may lie further from one edge or both than is given, and one just inside the true gap may be missed. The edges' error also passes into the formation energies of charged states, and of those with a shallow or localised carrier.", "Another form of this crystal is 5 meV per atom lower, so this one may be unstable to a distortion that this supercell can't hold."]}, "run_times": {"this_property": ["Our DFT code, r²SCAN single point (20 atoms, 48 k-points): 12 s on 4 vCPUs (AMD EPYC).", "Our DFT code, HSE06 single point with band energies (20 atoms, 3×3×3 k-mesh, bands at 2 k-points): 50 s on 16 vCPUs (AMD EPYC).", "Our DFT code, r²SCAN single point with band energies (20 atoms, 100 k-points, bands at 4 k-points): 13 s on 4 vCPUs (AMD EPYC).", "Our DFT code, r²SCAN DFPT Γ-point phonons, permittivity and Born charges with their ground state (20 atoms, 48 k-points, further k-points of its own for the field's response): 25 s on 16 vCPUs (AMD EPYC).", "pydefect, finite-size charge corrections, 19 runs: 2 to 3 s each on 4 vCPUs (AMD EPYC), summing to 48 s.", "Its runs, timed or not, include those on the perfect crystal, and any on an element, but not those behind its hull of competing phases."]}}